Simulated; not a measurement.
{"formula": "Fe3Co4Ge", "space_group": "P4/mmm", "property": "optical response and colour of a metal", "method": {"name": "r²SCAN", "program": "dft", "known_error": "In our tests on 21 metals, its reflectance near 633 nm missed the measured one by 4 percentage points in the median, but by 19 to 28 in copper, TiN and AuAl₂, and in an earlier test by 38 in VN."}, "notes": ["The spectrum is that of independent particles, without local fields or spin–orbit coupling. The free electrons' damping isn't calculated, but taken as 0.1 eV. The transitions between bands are smeared by 0.1 eV, and their lifetimes, which would smooth peaks and dips, are left out.", "A reflectance is a flat surface's at normal incidence, and the colour is that of its mirror reflection in daylight. They and ε are means over polarisations. The film is free-standing and has that mean ε, and the sunlight is AM1.5G. The sphere is far smaller than the wavelength, and a value for a range is a mean over photon energy. The dip is the lowest clear local minimum from 390 to 750 nm, and its place is only rough.", "These are the figures of the magnetic order that is given, and can change much with that order. The plasma energy and colour can be far off if the moments are false.", "The lowest plasmon is taken as the first energy at which ε₁ rises through zero with an ε₂ under 2, or under 5 if that zero is sharp. The strongest peak of energy loss can lie far higher. Over 8 eV ε₁ often grazes zero, so the plasmon can be many eV wide, and another zero could have counted. Its energy hasn't been tested against measurement.", "The remaining notes are on the crystal's structure and ground state.", "r²SCAN puts the magnetic metals Cr, Fe and Co too low in energy beside many of their compounds, so one that has been made can seem unstable, most of all where that element is among its competing phases.", "r²SCAN can give a metal moments that are too large, or that the real one lacks, and can choose the wrong order."], "structure": {"cell": {"a": 4.029, "c": 5.691}, "sites": [["Fe", "1a", 0, 0, 0], ["Fe", "1b", 0, 0, 0.5], ["Fe", "1c", 0.5, 0.5, 0], ["Co", "4i", 0, 0.5, 0.2458], ["Ge", "1d", 0.5, 0.5, 0.5]], "relaxed_in": "r²SCAN", "starting_structure": "a calculated one from the Alexandria database"}, "values": {"unscreened_plasma_energy_of_free_electrons_eV": 5.61, "polarisation_of_plasmon_and_onset": "none, as they are those of the mean ε", "lowest_plasmon_eV": 17.29, "interband_onset_eV": null, "reflectance_percent": {"450 nm": 53, "550 nm": 55, "633 nm": 60, "650 nm": 59}, "permittivity_at_633_nm": {"ε1": -1.5, "ε2": 28}, "dip_in_reflectance": {"wavelength_nm": 440, "reflectance_percent": 52}, "interband_ε2": {"0.5 eV": 30, "0.75 eV": 17, "1 eV": 14, "1.25 eV": 23, "1.5 eV": 21, "2 eV": 26, "3 eV": 18, "5 eV": 6.0}, "plasmonic_quality_−ε1/ε2_at_633_nm": 0.05, "colour_CIELAB": {"L*": 80, "a*": 1, "b*": 3, "C*": 3}, "sunlight_absorbed_by_an_opaque_piece_percent": 40, "daylight_through_a_10_nm_film_percent": 19, "width_of_hyperbolic_range_eV": 0.0, "absorption_of_a_small_sphere_in_water_um2_per_um3": {"400 to 700 nm": 13, "700 to 1350 nm": 5.8}, "mean_interband_ε2_from_800_to_2500_nm": 20}, "ground_state": {"method": "r²SCAN", "program": "dft", "energy_above_hull_meV_per_atom": 6, "magnetic_order": "ferromagnetic"}, "notes_on_the_results": {"notes": ["The free electrons' plasma energy is 5.61 eV (5.6 across c and 5.7 along c). The mean ε₁ first rises through zero at 1.12 eV, but with an ε₂ of 21 that is too damped to count as a plasmon. The lowest zero that is sharp, or has little loss, is the plasmon at 17.29 eV.", "Up to 8 eV, the mean ε₂ of the transitions between bands has local peaks of 29 at 1.9 eV and 6.6 at 6.6 eV. It is already over 1 at 0.3 eV, the lowest energy that is looked at, so no onset is given. A clear window, in which it stays under 1 just above the plasmon, is looked for only where the plasmon lies under 5 eV.", "At 633 nm, by axis, ε is −2.6 + 29i across c and 0.84 + 26i along c. Depending on the polarisation, it reflects 61% across c and 57% along c, a contrast of 4 points.", "The absorption of a small sphere of it in water has no strong, clear peak between 0.5 and 5 eV, but rises to 84 μm² per μm³ by 5 eV. The sphere's plasmon needs ε₁ near −3.5 and a small ε₂.", "From 6.20 eV to 6.62 eV, ε₁ is negative for one polarisation and positive for another, and that is the widest of several such stretches. But to count as hyperbolic it has to be larger in size than ε₂ in both, and no such range is 0.05 eV wide. Within that stretch it comes nearest at 6.52 eV, where ε is −0.51 + 6.5i across c and 0.54 + 6.9i along c."]}, "run_times": {"this_property": ["r²SCAN single point with independent-particle optics (8 atoms, 864 k-points, 66 empty bands, spin-polarised): 40 min on 4 vCPUs (AMD EPYC)."]}}